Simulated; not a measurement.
{"material": "amorphous Hf₀.₆Sc₀.₄O₁.₈ on GaN", "family": "amorphous insulators on GaN and silicon carbide", "design": {"channel": "GaN", "host": "Hf", "guest": "Sc", "share": 0.4, "nitrogen": 0}, "what": "band alignment of amorphous Hf₀.₆Sc₀.₄O₁.₈ on GaN(0001)", "method": "The line-up is the mean of 10 stacks in r²SCAN, and the insulator's edges are the median of 6 vibrating cells in dielectric-dependent PBE0. All were quenched with the learned potential PET-MAD. The channel's edges are HSE06's, with spin–orbit coupling. The code is our DFT code, but for the channel's lattice and spin–orbit shift and the permittivity, which are VASP's. The interfaces are abrupt, with no interlayer. A stack has a gap if r²SCAN gives it over 0.3 eV at its one k-point. The others are averaged in, and the barriers are unsound if they are the majority. The optical permittivity is from r²SCAN in VASP.", "check_against_measurements": {"summary": "Barriers for holes were compared with 18 photoemission values from three groups, mostly of simple oxides on GaN. A change of insulator within one group's values was 0.63 eV off, against 1.03 eV for predicting no change, but among the metal oxides alone it was hardly better than predicting no change. Barriers for electrons failed the same check (1.6 eV off, no better than no change), and oxynitrides, the interface's own dipole and the other properties are unchecked.", "properties": {"barrier for holes": {"bar": "missed, with an error in a change of 0.63 eV, where 0.5 was allowed and predicting no change gives 1.03", "least_change_taken_as_resolved": "0.65 eV"}}, "failed": {"barrier for electrons": "an error in a change of 1.63 eV, against a bar of 0.50 and 1.60 for predicting no change"}}, "caveats": ["The hybrid's gaps of these glasses can miss those of real films by about 2 eV either way. Silica's is 9.9 eV against a measured 8.9 (Afanas'ev and Stesmans, 2000), and MgO's barriers on GaN are 2.3 eV for holes and 0.1 for electrons, against a measured 1.2 and 2.8 (Supardan and colleagues, 2019)."], "caution": "Some of these results are doubtful; see the notes after them.", "against_photoemission": "This very pair wasn't compared. In the check's HfO₂ on GaN, the barrier for holes is 0.31 eV above the median of 2 series of measurements (whose values span 1.3 eV). This design may miss by another amount.", "percent_of_stacks_with_a_gap": 100.0, "channel_gap_ev": 3.154, "values": {"electron_barrier_ev": 1.964, "hole_barrier_ev": 0.957, "insulator_gap_ev": 6.075, "density_g_cm3": 7.008, "optical_permittivity": 4.088}, "standard_errors_of_sampling": {"electron_barrier_ev": 0.081, "hole_barrier_ev": 0.088, "insulator_gap_ev": 0.075, "density_g_cm3": 0.077, "optical_permittivity": 0.038}, "definitions": "The barrier for holes is the channel's valence edge less the insulator's, and that for electrons is the insulator's conduction edge less the channel's. By our own rule, the glass's valence edge passes over one filled level for every 20 anions, which in oxides usually puts it 0.2 to 0.7 eV under the highest, and with nitrogen can put it further. Its conduction edge passes over up to as many empty levels that are spread over fewer than ten atoms.", "notes_on_the_results": {"known_limit": "Against 12 measured cases on GaN and SiC, ten of this method's conduction edges were within about 0.8 eV, as often high as low. MgO's was about 3 eV too low, and that of an oxide of Al and Ti 1.5 eV too high. So a change in the barrier for electrons between insulators was no better than predicting none. "}, "run_times": ["r²SCAN and HSE06 on the channel's crystal in our DFT code (4 atoms): 11 s on 16 vCPUs (Intel Xeon).", "melt, quench and vibrations of the glass with PET-MAD, 6 runs (98 atoms): 1,134 to 1,281 s each on 4 vCPUs (Intel Xeon).", "r²SCAN relaxation of the glass in our DFT code, 6 runs (98 atoms): 154 to 332 s each on 16 vCPUs (AMD EPYC, Intel Xeon).", "levels of the glass in our DFT code, once with HSE06 and twice with dielectric-dependent PBE0, 6 runs (98 atoms): 350 to 711 s each on 16 vCPUs (AMD EPYC, Intel Xeon).", "melt and quench of the insulator on the channel with PET-MAD, 10 runs (289 atoms): 847 to 1,602 s each on 16 vCPUs (AMD EPYC, Intel Xeon).", "r²SCAN relaxation of the stack in our DFT code, 10 runs (379 atoms): 498 to 1,521 s each on 16 vCPUs (AMD EPYC)."]}